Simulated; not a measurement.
{"formula": "InGaO3", "space_group": "R-3", "property": "point defect", "of": {"defect": "F on O's site"}, "method": {"name": "HSE06 supercell at one k-point, with the atoms held where r²SCAN left them after a search in PBEsol, and corrected for its size", "program": "VASP 6.6.1, with our DFT code for the band gap and the permittivities, and pydefect 0.10.1 for the correction", "known_error": "Twenty donors' levels were 0.13 eV from measured ones on average, but the eight deeper than 0.1 eV were 0.3 off and the worst 1.2."}, "notes": ["Charges from +1 to −1 were calculated, in a supercell of 80 atoms whose images lie 10.5 Å apart. There, at one mean-value k-point, away from Γ, VASP relaxed eight defect structures with PBEsol, and then, with r²SCAN, the best at each charge that the defect held. A relaxation stops, often at its first step in the second functional, once it is predicted to gain under 4 meV more in the first or 8 meV in the second, and that gain is counted. One that runs out of steps may have up to 50 meV left. The size correction (after Kumagai and Oba) uses a static permittivity of 12.1 to 16.2 by axis.", "Only the nearest neighbours are listed, so longer bonds may be left out.", "The remaining notes are on the crystal's structure and ground state.", "The gap of an oxide of Zn, Cd, In or tetravalent Sn in r²SCAN is often half the real one."], "caution": "Some of these results are doubtful; see the notes after them.", "values": {"host_band_gap_eV": 3.42, "stable_charges": [1, 0], "transition_levels": [{"charges": "+1/0", "above_valence_band_eV": 3.4, "below_conduction_band_eV": 0.02, "kind": "shallow donor"}]}, "structure": {"cell": {"a": 5.226, "c": 14.113}, "sites": [["In", "6c", 0, 0, 0.1382], ["Ga", "6c", 0, 0, 0.3504], ["O", "18f", 0.0223, 0.3797, 0.9216]], "relaxed_in": "r²SCAN", "starting_structure": "a calculated one from the Alexandria database"}, "ground_state": {"method": "r²SCAN", "program": "our DFT code", "energy_above_hull_meV_per_atom": 44, "magnetic_order": "none"}, "notes_on_the_results": {"notes": ["VASP then ran HSE06 on two of the defect's structures and on the perfect cell, with the atoms held. Those are the states that were stable in r²SCAN or might become so, and the hybrid hasn't tested any other charge. The valence-band top is the perfect cell's highest level, moved by r²SCAN's step from its k-point to the true top, and the gap of 3.4 eV is HSE06's by our DFT code.", "As the Fermi level rises through the gap, the defect's charge goes from +1 to 0. (+1/0) is shallow: no deeper state of its electron was found, and a hydrogen-like model with a calculated band mass of 0.22 free-electron masses binds it by roughly 0.017 eV. No negative state was found to be stable in the gap.", "Counting from the valence-band top, the study from r²SCAN's energies, in the same gap, has (+1/0) shallow, about 0.017 eV from the conduction-band bottom by a hydrogen-like model.", "At a charge of +1, it has 2 Ga at 2.08 to 2.29 Å and 2 In at 2.19 to 2.42 Å, where O had 2 Ga at 1.95 to 2.07 Å and 2 In at 2.11 to 2.27 Å.", "In HSE06 some of the charge is in a band at a charge of 0, so that state is left out.", "At a charge of −1 the extra electrons spread widely from each of the search's usual starting structures that settled in PBEsol, whose conduction band lies too low. So four distorted starting structures were relaxed again at a k-point where that band lies 1.01 eV higher. None gave a settled structure with those electrons localised in the gap. A DX centre isn't ruled out.", "These further numbers aren't settled. A state at a charge of 0 isn't counted, since some of the charge is in a band. If it is counted, then by HSE06's own states, at +1 and 0, (+1/0) lies 0.72 eV inside the conduction band. The energy of so spread an electron depends on the cell. At its one k-point, the perfect crystal's lowest empty level lies 1.06 eV above the conduction-band bottom, and the electron gains up to 0.15 eV by exchange with itself.", "A shallow level's depth isn't the hybrid's own, since the model takes its mass and permittivity from the study in r²SCAN. HSE06 often makes so wide a gap too narrow, by a few tenths of an eV or, in the widest, by over 2 eV, so levels may lie further from one edge or both than is given, and one just inside the true gap may be missed.", "The remaining notes are on the crystal's structure and ground state.", "The crystal lies 44 meV per atom above another structure of this formula, a measured one (COD 4031807) in space group P6_3/mmc."]}, "run_times": {"this_property": ["Our DFT code, r²SCAN single point (10 atoms, 98 k-points): 7 s on 4 vCPUs (AMD EPYC).", "Our DFT code, HSE06 single point with band energies (10 atoms, 98 k-points, bands at 3 k-points): 50 s on 16 vCPUs (AMD EPYC).", "Our DFT code, r²SCAN single point with band energies (10 atoms, 196 k-points, bands at 4 k-points): 9 s on 4 vCPUs (AMD EPYC).", "Our DFT code, r²SCAN DFPT Γ-point phonons, permittivity and Born charges with their ground state (10 atoms, 5×5×5 k-mesh, further k-points of its own for the field's response): 31 s on 16 vCPUs (AMD EPYC).", "pydefect, finite-size charge corrections, 8 runs: 2 to 3 s each on 4 vCPUs (AMD EPYC), summing to 17 s.", "Its runs, timed or not, include those on the perfect crystal, and the semilocal search for the defect's structures."]}}